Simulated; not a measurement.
{"title": "A matched pair for the selective deposition of HfO₂: HfCl₄, with hexyne as the inhibitor, on Cu(111) and on AlN", "precursor": "HfCl₄ [hafnium tetrachloride]", "inhibitor": "hexyne [3-hexyne]", "co-reactant": "H₂O [water]", "series": ["Selective deposition: HfCl₄ [hafnium tetrachloride], after each inhibitor, on two surfaces. The first is bare Cu(111), and the second is AlN(0001), with NH₂ on three in four of the top Al atoms and NH₃ on the rest", "Selective deposition: HfCl₄ [hafnium tetrachloride], after hexyne [3-hexyne], on two surfaces. The first is bare Cu(111), and the second is each member in turn"], "method": "Plane-wave PAW DFT, on periodic slabs. Learned potentials quenched any glass and proposed the poses and paths, and r²SCAN+rVV10 refined the lowest, so it gives the structures, bond lengths and charges. The other functionals' energies are single points on those structures, with hybrids only where the slab has a gap. A lower pose or path may exist, and only a few sorts of first reaction were searched. On a layer those were up to three sorts at what is left of the surface, and one attack on the inhibitor.", "known_errors": "Such calculations failed our test of whether they predict a measured selectivity. A kinetic rule, which we fixed beforehand, turned their energies into a call of growth on one surface, on the other, or with no selectivity. It was right for 22 of 50 published cases (44%), where always saying “no selectivity” is right for 25. Of the 25 selective cases it got 6 and had 3 backwards, and it called 9 of the other 25 selective. Where all the functionals agreed it was right for 19 of 38. On 24 further cases it got 11, as does that same guess. This tests the slabs, the energies and that rule together, and says nothing of any one energy's accuracy. The simpler comparisons of rates that are given here weren't tested themselves, and neither they nor the methods' agreement should be read as a forecast of whether or where a film grows. Each surface is one small, ideal patch, which is taken to stay as it is. A rate is that of the most reactive site that was found, however scarce, so a face with few such sites can seem as reactive as one with many. Steps, grain boundaries, dirt, later reactions, the precursor's decomposition in the gas and the growth of nuclei are left out, so a ratio of first steps' rates isn't a film's selectivity. This method's transition states missed our check against measurements: r²SCAN+rVV10 put 18 of 19, mostly of small molecules on silicon and metals, lower against the gas than experiments do, and was off by 0.38 eV on average (76% of their mean size, or 3.7 decades in a rate at 250 °C), and rev-vdW-DF2 by 0.30 eV (59%). A second check judged r²SCAN+rVV10's mean errors by pass marks that we fixed beforehand. Its measurements are mostly of small molecules, and its desorptions mostly of weakly bound ones, near 200 K. The 55 free-energy barriers to desorption from metals were 22% off, mostly too high, which passes, but is no better than guessing one value for all (rev-vdW-DF2 was 30% off, mostly too low, and misses). Without Au and Ag r²SCAN+rVV10's error is 32%, which would miss. The 31 on bare oxides and graphite were 18% off, which passes (rev-vdW-DF2 was 29% off, and misses). The 20 prefactors of desorption were 1.5 decades off, mostly too high, which only just passes, but is no better than guessing one value for all. The 16 free-energy barriers to a first reaction on metals were 26% off, mostly too low, which misses (rev-vdW-DF2 was 26% off, mostly too low, and misses). The 14 free-energy barriers to a layer's decomposition on metals were 51% off, mostly too high, which misses, and is no better than guessing one value for all (rev-vdW-DF2 was 50% off, and misses). The worst was four times too high, in a perfect layer that left its fragments no free site, and 3 more layers gave no value. The 10 chances that a precursor reacts at a collision were 4.2 decades off, too high in 8, which misses, and is no better than guessing one value for all (rev-vdW-DF2 was 4.0 decades off, too high in 8, and misses). About half of those references are our estimates from the dose that saturates a face, whereas the calculation is for its best site. The 12 chances that H₂ or CH₄ reacts at a collision with a metal were 1.6 decades off, too high in 12, which passes (rev-vdW-DF2 was 1.0 decades off, too high in 10, and passes). The 43 full layers' densities were 27% off, which misses. On metals the outcome was right for 42 of 43 molecules that react on heating, and 18 of 27 that leave whole, which misses. Another 5 of its slowest cases hadn't ended. No rate was checked for a precursor of Mo, Ru or Hf, on a native oxide, or for any precursor on a layer.", "definitions": "Energies are electronic ones, in eV, with no zero-point term. A binding energy, a top and a reaction energy count from the surface and the molecule apart, and are negative where they lie lower. A reaction's top is its highest saddle, or what stands in for one, and its products may lie higher still. Its barrier is that top above the whole molecule's bound state, as it's given. No barrier was searched between that state and the gas or a path's start, so the desorption barrier is taken as the binding's size. A reaction's values are those of the site where its path was followed, and its product may lie lower at another. A table of the fastest reaction's rates takes each method's own fastest at each temperature. But on a layer each reaction's way in from the gas was followed too, and gives the top where it's the harder step. A layer's loss counts from the intact layer, with any co-reactant apart. It's that of one of the better-held molecules, so a weaker one may go sooner, and the last ones later. A method that has no value for it is given r²SCAN+rVV10's in the fates. Those and the uptakes are a freshly dosed layer's, before any co-reactant. A star marks what is bound to the surface, and ·H a molecule or ligand that has taken up a hydrogen.", "rates": {"about": "Rates are by transition-state theory, from each named method's energies on r²SCAN+rVV10's structures, with a value for each temperature. The spread is the range of the methods' logarithms. rev-vdW-DF2 and optB88-vdW are close kin, so their agreement shows little. Gases are ideal, with their translation, rigid rotation, symmetry number and spin. Calculated vibrations are r²SCAN+rVV10's harmonic ones, of the whole molecule and of the surface's light atoms that it engages. A small imaginary one counts as real, and any under 50 cm⁻¹ is raised to that. Vibrations from the clean face are r²SCAN+rVV10's harmonic ones for the same sort of state without the inhibitor, so they leave out any entropy that crowding takes. Estimated vibrations come from a rule of ours, which turns a gas's rigid motions into soft vibrations and is fitted to calculated ones, so their prefactors are only typical ones. On 919 calculated states, most of them outside that fit, it misses the free energy's thermal part by 12% on average (about 13-fold in a rate at 280 °C), and by far more with bulky ligands, so it's shifted to match a like calculated state where there is one. Every site is taken to cover 0.2 nm², to match the calculated one, to ignore its neighbours and to trap each molecule that strikes it while it's empty. Desorption follows from that by detailed balance. “At once” marks a constant over kT/h, about 10¹³ s⁻¹, where this theory fails and no spread is given. A reaction's rate is how fast an unreacted site is converted for good, if that were its only reaction. A product can fall back until its by-product leaves, or until a further step uses it up, which is assumed to take a second. Only the time that a site spends unreacted is counted, so a rate can exceed that step's. A layer's group that leaves as a molecule counts as lost only once it's in the gas. An H atom that splits off an arriving molecule on a metal is assumed not to return. The rate includes the wait for a molecule, so it can't exceed the collisions, and methods that all reach that limit may still differ on the barrier. Tunnelling, other conformers and a weakly bound molecule's free gliding are left out, so the spread isn't the whole error. These are single steps on an ideal face, and not rates of growth.", "celsius": [150, 250, 350], "pressures_Pa": {"inhibitor": 100, "co-reactant": 100}}, "surfaces": {"Cu(111)": {"is": "bare Cu(111)", "work_function_eV": {"r²SCAN+rVV10": 4.93}}, "AlN": {"is": "AlN(0001), with NH₂ on three in four of the top Al atoms and NH₃ on the rest", "note": "The slab is undoped, so the field of the crystal's spontaneous polarisation isn't screened by carriers. Its lowest empty level lies at its back, which narrows its gap and can take an adsorbate's electron.", "slab's_band_edges_from_the_vacuum_eV": {"r²SCAN+rVV10": {"highest_filled": -5.23, "lowest_empty": -2.35}, "HSE06-D3(BJ)": {"highest_filled": -5.87, "lowest_empty": -2.41}}}}, "precursor_on_the_clean_surfaces": {"Cu(111)": {"cell": "0.88 nm², 64 atoms before the gas, 4×4 k-points and 510 eV", "whole_molecule": {"held_by": "4 bonds between its Hf and the face's Cu and 3 bonds between its Cl and the face's Cu", "shortest_distances_Å": {"its Hf to the face's Cu": 2.51, "its Cl to the face's Cu": 2.43}, "its_most_stretched_bond": "Hf–Cl, by 8%", "bader_charge_of_the_bound_molecule_e": -0.3, "binding_energy_eV": {"r²SCAN+rVV10": -1.24, "rev-vdW-DF2": -0.72, "optB88-vdW": -0.78, "spread": "0.52 eV (42%)"}, "vibrations": "calculated", "desorption": {"log10_prefactor_per_second_at_250_C": 16.5, "log10_rate_constant_per_second": {"r²SCAN+rVV10": [3.0, 5.6, 7.4], "rev-vdW-DF2": [9.2, 10.6, 11.6], "optB88-vdW": [8.5, 10.1]}}}, "fastest_reaction_by_r²SCAN+rVV10_at_250_C": {"equation": "HfCl₄ → HfCl₃* + Cl*", "doubts": ["Some of these results are doubtful; see the notes after them."], "sort": "scission of its Hf–Cl bond", "lengths_at_its_top_Å": {"Hf–Cl, parting": 2.95}, "bader_charge_of_the_gas's_atoms_at_its_end_e": -0.21, "barrier_eV": {"r²SCAN+rVV10": 0.13, "rev-vdW-DF2": 0.08, "optB88-vdW": 0.08, "spread": "0.05 eV (38%)"}, "reaction_energy_eV": {"r²SCAN+rVV10": -1.19, "rev-vdW-DF2": -0.71, "optB88-vdW": -0.77, "spread": "0.48 eV (40%)"}, "vibrations": "calculated", "log10_prefactor_per_second_at_250_C": 12.8, "notes_on_the_results": {"doubts": ["By r²SCAN+rVV10 at 250 °C its product mostly falls back, so its rate rests on the assumed further step, and would be higher if that is quicker, as when its parts move apart on the metal or one of them desorbs."]}}}, "AlN": {"cell": "1.00 nm², 144 atoms before the gas, 1×1 k-points and 510 eV", "whole_molecule": {"held_by": "3 bonds between its Hf and the face's N and 9 hydrogen bonds between its Cl and the face's H", "shortest_distances_Å": {"its Hf to the face's N": 2.24, "its Cl to the face's H": 2.11}, "its_most_stretched_bond": "Hf–Cl, by 10%", "bader_charge_of_the_bound_molecule_e": -0.23, "binding_energy_eV": {"r²SCAN+rVV10": -1.7, "rev-vdW-DF2": -1.34, "optB88-vdW": -1.54, "HSE06-D3(BJ)": -1.99, "ωB97M-V": -1.92, "spread": "0.65 eV (38%)"}, "vibrations": "calculated"}, "fastest_reaction_by_r²SCAN+rVV10_at_250_C": {"equation": "N–H* + HfCl₄ → N–HfCl₃* + HCl", "sort": "exchange of its Cl with the face's N–H", "lengths_at_its_top_Å": {"N–H, parting": 1.54, "Hf–Cl, parting": 3.63, "Hf–N, forming": 2.3}, "barrier_eV": {"r²SCAN+rVV10": 1.03, "rev-vdW-DF2": 0.97, "optB88-vdW": 1.01, "HSE06-D3(BJ)": 1.06, "ωB97M-V": 1.21, "spread": "0.24 eV (23%)"}, "reaction_energy_with_the_by_product_in_the_gas_eV": {"r²SCAN+rVV10": -0.8, "rev-vdW-DF2": -0.55, "optB88-vdW": -0.7, "HSE06-D3(BJ)": -1.09, "ωB97M-V": -1.03, "spread": "0.54 eV (68%)"}, "desorption_barrier_of_the_by_product_eV": {"r²SCAN+rVV10": 0.44, "rev-vdW-DF2": 0.42, "optB88-vdW": 0.47, "HSE06-D3(BJ)": 0.46, "ωB97M-V": 0.4, "spread": "0.07 eV (16%)"}, "vibrations": "calculated", "log10_prefactor_per_second_at_250_C": 13.4}}}, "inhibitor_on_the_clean_surfaces": {"Cu(111)": {"cell": "0.88 nm², 64 atoms before the gas, 4×4 k-points and 510 eV", "whole_molecule": {"held_by": "6 bonds between its C and the face's Cu", "shortest_distances_Å": {"its C to the face's Cu": 2.06}, "its_most_stretched_bond": "C–C, by 14%", "bader_charge_of_the_bound_molecule_e": -0.64, "binding_energy_eV": {"r²SCAN+rVV10": -1.9, "rev-vdW-DF2": -1.41, "optB88-vdW": -1.36, "spread": "0.54 eV (28%)"}, "vibrations": "calculated", "desorption": {"log10_prefactor_per_second_at_250_C": 18.7, "log10_rate_constant_per_second": {"r²SCAN+rVV10": [-3.5, 0.7, 3.6], "rev-vdW-DF2": [2.3, 5.4, 7.5], "optB88-vdW": [3.0, 6.0, 8.0], "spread": [6.5, 5.3, 4.4]}}}, "fastest_reaction_by_r²SCAN+rVV10_at_250_C": {"equation": "hexyne → C₆H₉* + H*, by C–H scission", "doubts": ["Some of these results are doubtful; see the notes after them."], "sort": "scission of one of its C–H bonds", "lengths_at_its_top_Å": {"C–H, parting": 1.68}, "bader_charge_of_the_gas's_atoms_at_its_end_e": -0.85, "barrier_eV": {"r²SCAN+rVV10": 1.2, "rev-vdW-DF2": 1.21, "optB88-vdW": 1.3, "spread": "0.10 eV (8%)"}, "top_eV": {"r²SCAN+rVV10": -0.71, "rev-vdW-DF2": -0.2, "optB88-vdW": -0.06, "spread": "0.65 eV (92%)"}, "reaction_energy_eV": {"r²SCAN+rVV10": -1.31, "rev-vdW-DF2": -0.74, "optB88-vdW": -0.63, "spread": "0.68 eV (52%)"}, "vibrations": "calculated", "log10_prefactor_per_second_at_250_C": 13.7, "notes_on_the_results": {"doubts": ["By r²SCAN+rVV10 at 250 °C its H could return within a second, so its rate holds only if that H is carried off.", "Its reaction energy is that of a lower form of the product, to which no way was calculated."]}}, "log10_rate_of_the_fastest_reaction_per_site_per_second": {"r²SCAN+rVV10": [1.2, 3.6, 5.0], "rev-vdW-DF2": [1.0, 3.1, 2.9], "optB88-vdW": [0.0, 1.9, 1.7], "spread": [1.2, 1.7, 3.3]}}, "AlN": {"cell": "1.00 nm², 144 atoms before the gas, 1×1 k-points and 510 eV", "whole_molecule": {"held_by": "no bond or hydrogen bond, going by distances", "shortest_distances_Å": {"its H to the face's H": 2.24}, "bader_charge_of_the_bound_molecule_e": -0.01, "binding_energy_eV": {"r²SCAN+rVV10": -0.55, "rev-vdW-DF2": -0.47, "optB88-vdW": -0.66, "HSE06-D3(BJ)": -0.55, "ωB97M-V": -0.6, "spread": "0.19 eV (35%)"}, "vibrations": "calculated", "desorption": {"log10_prefactor_per_second_at_250_C": 16.7, "log10_rate_constant_per_second": {"r²SCAN+rVV10": [11.5, 12.5, "at once"], "rev-vdW-DF2": [12.4, "at once", "at once"], "optB88-vdW": [10.1, 11.4, 12.2], "HSE06-D3(BJ)": [11.4, 12.5, "at once"], "ωB97M-V": [10.9, 12.0, 12.7], "spread": [2.3, null, null]}}}, "fastest_reaction_by_r²SCAN+rVV10_at_250_C": {"equation": "N–H* + hexyne → N–(hexyne·H)*", "doubts": ["Its top is the highest structure on the lowest way through all that DFT's search calculated, and may be no true saddle.", "Some of these results are doubtful; see the notes after them."], "sort": "addition of the face's N–H across its C≡C bond", "lengths_at_its_top_Å": {"N–H, parting": 1.1, "H–C, forming": 1.67, "C–N, forming": 1.96}, "bader_charge_of_the_gas's_atoms_at_its_end_e": 0.32, "barrier_eV": {"r²SCAN+rVV10": 1.8, "rev-vdW-DF2": 1.73, "optB88-vdW": 1.81, "HSE06-D3(BJ)": 1.9, "ωB97M-V": 2.1, "spread": "0.37 eV (21%)"}, "top_eV": {"r²SCAN+rVV10": 1.25, "rev-vdW-DF2": 1.26, "optB88-vdW": 1.15, "HSE06-D3(BJ)": 1.35, "ωB97M-V": 1.5, "spread": "0.35 eV (28%)"}, "reaction_energy_eV": {"r²SCAN+rVV10": -0.85, "rev-vdW-DF2": -0.74, "optB88-vdW": -0.82, "HSE06-D3(BJ)": -0.91, "ωB97M-V": -0.78, "spread": "0.17 eV (20%)"}, "vibrations": "calculated", "log10_prefactor_per_second_at_250_C": 11.0, "notes_on_the_results": {"doubts": ["An approximate top stands in for its transition state, so its rate is rough.", "Its reaction energy is that of a lower form of the product, to which no way was calculated."]}}, "log10_rate_of_the_fastest_reaction_per_site_per_second": {"r²SCAN+rVV10": [-15.5, -12.7, -10.7], "rev-vdW-DF2": [-15.6, -12.7, -10.8], "optB88-vdW": [-14.3, -11.7, -9.9], "HSE06-D3(BJ)": [-16.7, -13.6, -11.5], "ωB97M-V": [-18.4, -15.0, -12.7], "spread": [4.1, 3.3, 2.8]}}}, "inhibitor_layers": {"Cu(111)": {"form": "a layer of C₆H₉ from hexyne, held by C–Cu bonds (hexyne → C₆H₉* + ½ H₂)", "molecules_in_the_cell": 4, "molecules_per_nm2": 2.7, "height_Å": 4.5, "bonds_to_the_face": {"C–Cu": {"for_each_molecule": 7.0, "mean_Å": 2.12}}, "share_of_the_face_hidden_from_above": 0.88, "widest_opening_from_above_Å": 2.2, "widest_opening_with_one_missing_Å": 3.4, "energy_of_adding_the_first_eV": {"r²SCAN+rVV10": -0.95, "rev-vdW-DF2": -0.55, "optB88-vdW": -0.5, "spread": "0.45 eV (47%)"}, "loss_by_H₂O": {"equation": "C₆H₉* + H₂O → hexyne + OH*", "doubts": ["Some of these results are doubtful; see the notes after them."], "top_eV": {"r²SCAN+rVV10": 0.21, "rev-vdW-DF2": 0.33, "optB88-vdW": 0.29, "spread": "0.12 eV (57%)"}, "reaction_energy_with_the_by_product_in_the_gas_eV": {"r²SCAN+rVV10": 0.67, "rev-vdW-DF2": 0.56, "optB88-vdW": 0.51, "spread": "0.16 eV (24%)"}, "vibrations": "calculated", "log10_rate_per_molecule_per_second": {"r²SCAN+rVV10": [-1.1, -0.1, 0.2], "rev-vdW-DF2": [-1.7, -1.1, -0.7], "optB88-vdW": [-1.3, -0.7, -0.4], "spread": [0.6, 1.0, 0.9]}, "notes_on_the_results": {"doubts": ["A stretch of its way has no located saddle, and a higher one may lie there.", "The layer is crowded, in that its weakest molecule gains 0.4 eV less than a lone one in r²SCAN+rVV10. Any one molecule's loss can relieve that, so a fast loss may only thin the layer."]}}}, "AlN": {"no_layer": "No layer was built, since by r²SCAN+rVV10 the whole molecule leaves within a second even at 100 °C, and no reaction that was found would leave a lasting product within an hour at 1 kPa and up to 400 °C."}}, "precursor_on_a_full_layer": {"Cu(111)": {"note": "These take the layer as given, though r²SCAN+rVV10 doesn't show it to stay at 150 °C.", "cell": "1.48 nm², with 168 atoms in the slab and its layer, 2×2 k-points and a cutoff of 510 eV", "doubts": ["Some of these results are doubtful; see the notes after them."], "not_searched": ["No attack on the inhibitor was searched, since none of the usual sorts suits it and this precursor."], "whole_molecule": {"held_by": "bonding of its Hf to an inhibitor's C and bonding of its Cl to the face's Cu", "shortest_distances_Å": {"its Cl to the face's Cu": 2.57, "its Hf to an inhibitor's C": 2.31}, "height_of_its_Hf_above_the_undisturbed_layer's_highest_heavy_atom_Å": 0.2, "bader_charge_of_the_bound_molecule_e": -0.2, "binding_energy_eV": {"r²SCAN+rVV10": -0.96, "rev-vdW-DF2": -0.65, "optB88-vdW": -0.9, "spread": "0.31 eV (32%)"}, "vibrations": "estimated", "desorption": {"log10_prefactor_per_second_at_250_C": 16.8, "log10_rate_constant_per_second": {"r²SCAN+rVV10": [6.1, 8.2, 9.5], "rev-vdW-DF2": [9.8, 11.2, 12.1], "optB88-vdW": [6.9, 8.8, 10.1], "spread": [3.7, 3.0, 2.6]}}}, "fastest_reaction_by_r²SCAN+rVV10_at_250_C": {"equation": "HfCl₄ → HfCl₃* + Cl*", "doubts": ["Some of these results are doubtful; see the notes after them."], "sort": "scission of its Hf–Cl bond", "lengths_at_its_top_Å": {"Hf–Cl, parting": 3.48}, "barrier_eV": {"r²SCAN+rVV10": 0.41, "rev-vdW-DF2": 0.41, "optB88-vdW": 0.45, "spread": "0.04 eV (10%)"}, "top_eV": {"r²SCAN+rVV10": -0.56, "rev-vdW-DF2": -0.24, "optB88-vdW": -0.44, "spread": "0.32 eV (57%)"}, "reaction_energy_eV": {"r²SCAN+rVV10": -0.68, "rev-vdW-DF2": -0.35, "optB88-vdW": -0.53, "spread": "0.33 eV (49%)"}, "vibrations": "from the clean face and estimated", "log10_prefactor_per_second_at_250_C": 13.1, "notes_on_the_results": {"doubts": ["By r²SCAN+rVV10 at 250 °C its product mostly falls back, so its rate rests on the assumed further step, and would be higher if that is quicker.", "The search moved inhibitors by up to 1.9 Å across the face, and the energies include that. No barrier to those moves was calculated, so the layer may block more than this shows."]}}, "log10_rate_of_the_fastest_reaction_per_site_per_second": {"r²SCAN+rVV10": [-5.0, -6.4, -7.3], "rev-vdW-DF2": [-8.9, -9.6, -9.9], "optB88-vdW": [-6.8, -7.8, -8.5], "spread": [3.9, 3.2, 2.6]}, "notes_on_the_results": {"doubts": ["The search moved inhibitors by up to 1.9 Å across the face, and the energies include that. No barrier to those moves was calculated, so the layer may block more than this shows."]}}}, "precursor_on_a_layer_with_one_molecule_missing": {"Cu(111)": "Its search failed, or found no lasting reaction though the full layer's did, so no value is given."}, "comparison": {"about": "These are calculated steps on ideal slabs, and no forecast of whether or where a film grows, even where the methods agree. A rule that we built on such steps called 22 of 50 published cases of selective deposition rightly (44%), where always saying “no selectivity” gets 25. What follows comes from the same states as the rates above. The precursor's uptake is how often an empty site gains it for at least a second. Where the bound molecule stays that long, every collision is assumed to count, less any that a calculated saddle before that state turns back. Otherwise it's the collisions times the chance of its likeliest reaction that leaves its central atom there. It has a range where a product can fall back or carry that atom off, or where the whole molecule, if it ignored its neighbours, would fill most sites but leaves within a second, as the further step that uses that state up takes a second or no time. Where r²SCAN+rVV10 has a by-product leave within that second, its calculated exit is the further step, and gives no range. By our own criterion the inhibitor stays where a lone molecule takes the layer's form within 100 s at 100 Pa, and then can't return to the gas within a second. A form that loses an H to a metal, or an acidic one to a bare metallic nitride's N or a metal's adsorbed O (whose hop to the metal is assumed), stays instead unless it's over 0.2 eV uphill in free energy, with that H adsorbed or gone as H₂ at 0.1 Pa, and always where we lack the H's energy. The layer is then taken to be complete, unless heat removes one of its molecules, or takes one over the top of a scission on a metal (other than a β hydrogen's), within a second, which may only thin it, and the precursor then has no rate. Nor has it where a form that wouldn't last crosses such a top, or loses one of two fragments other than H, sooner than it returns to the gas. Otherwise, where no form stays the surface is taken to be clean, though a few molecules may still break there, and where only another form does, whose layer wasn't calculated, the precursor has no rate. A layer is full by our own cut-off on what a further molecule gains, and a missing molecule's site is as it was before the inhibitor came. Further bonds, cross-links and reactions of a molecule's leftover ligands are left out, and only a few sorts of loss were searched. A form that has given off a by-product is assumed not to return, though on a hydroxylated oxide it might, by taking a neighbouring OH's proton.", "the_inhibitor's_fate": {"Cu(111)": {"note": "These leave out its decomposition, which has no calculated rate.", "r²SCAN+rVV10": ["stays in another form", "stays unless it decomposes", "stays unless it decomposes"], "rev-vdW-DF2": ["stays but may not fill its layer", "stays but may not fill its layer", "stays only if its by-product can't return"], "optB88-vdW": ["stays but may not fill its layer", "stays only if its by-product can't return", "stays only if its by-product can't return"]}, "AlN": {"r²SCAN+rVV10": ["reacts too slowly to stay", "reacts too slowly to stay", "reacts too slowly to stay"], "rev-vdW-DF2": ["reacts too slowly to stay", "reacts too slowly to stay", "reacts too slowly to stay"], "optB88-vdW": ["reacts too slowly to stay", "reacts too slowly to stay", "reacts too slowly to stay"], "HSE06-D3(BJ)": ["reacts too slowly to stay", "reacts too slowly to stay", "reacts too slowly to stay"], "ωB97M-V": ["reacts too slowly to stay", "reacts too slowly to stay", "reacts too slowly to stay"]}}, "log10_of_the_precursor's_uptake_on_Cu(111)_over_that_on_AlN": {"without the inhibitor": {"r²SCAN+rVV10": ["-3.0 to 0.0", "-5.5 to 0.0", "-7.0 to 0.2"], "rev-vdW-DF2": ["-8.0 to 0.8", "-8.6 to 1.6", "-8.9 to 2.1"], "optB88-vdW": ["-8.0 to 0.0", "-9.3 to 0.3", "-9.6 to 0.9"], "spread": [5.0, 2.6]}}, "at_250_C": {"the inhibitor": "By r²SCAN+rVV10, on Cu(111) the inhibitor stays unless it decomposes, and on AlN it reacts too slowly to stay. On Cu(111) the layer's form lasts only if the H that it loses is carried off. On Cu(111) H₂O removes a better-held molecule of the layer in very roughly 10^0 s (C₆H₉* + H₂O → hexyne + OH*, +0.7 eV), which may only thin it, as it's crowded. What that leaves can differ from the calculated gap. On Cu(111) no rate is given for the layer's loss by heat.", "without the inhibitor": "By r²SCAN+rVV10, on Cu(111) the precursor is taken up by reacting (HfCl₄ → HfCl₃* + Cl*), at about 10^-1 s⁻¹, or at about 10^4 s⁻¹ if that product, which can fall back, is used up at once. On AlN the precursor is taken up by reacting (N–H* + HfCl₄ → N–HfCl₃* + HCl), at about 10^4 s⁻¹. Its calculated uptake is left undecided between the two by all 3 methods."}}}